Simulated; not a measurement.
{"fragment": "cyclo[CCCHCHCH]", "formula": "C5H3", "face": "RuAl(100)", "about": "Part of a network of reactions for the thermal atomic layer deposition of RuAl on itself. The slab was cut from the crystal at rev-vdW-DF2's lattice (a = 2.993 Å), and is 8.8 Å thick, with its lowest 57% of atoms held and Al outermost. In rev-vdW-DF2 it had the lowest surface energy of 8 endings of 5 low-index faces that aren't polar, each in its smallest cell, at chemical potentials midway between those of the film's equilibria with its two neighbouring solids. In rev-vdW-DF2's tests of this slab with Cl, CO and an adatom, a finer k-mesh than the energies' moved an energy of adsorption by up to 0.02 eV (0.9%), a wider cell (where the site was the same) by 0.02 eV (0.9%), and more held layers by 0.02 eV (1.2%), where the percentages are of those energies' mean size.", "method": "Plane-wave PAW DFT. rev-vdW-DF2 made the structures and vibrations, from starts that learned potentials proposed, and r²SCAN+rVV10, optB88-vdW and RPBE are single points on those structures. optB88-vdW is close kin to rev-vdW-DF2, so their agreement shows little, and RPBE has no dispersion, so it binds large fragments too weakly. A star marks what is adsorbed. Each fragment is alone in its cell on a clean face, where a film that grows is crowded and rough. Energies are electronic, with no zero-point energy unless they say so. The slab is Al48Ru36, with its lowest 48 atoms held, in a cell of 1.07 nm² by 27.5 Å, with a dipole correction. Its k-mesh is 2×2 shifted for structures and 3×3 for energies, which are extrapolated from a Gaussian smearing of 0.2 eV. Each energy had a search for lower electronic states. rev-vdW-DF2's also tested for a magnet, and the other methods have spin only where it found one. Free molecules and solids were relaxed in rev-vdW-DF2 too, in cells and meshes of their own, and each method has one cutoff for them and the slab. Atoms count as bonded within 1.22 times the sum of their covalent radii plus 0.1 Å, and hollows of different stacking aren't told apart. Wavenumbers are with the slab held still, so by the reduced mass the stretch of a bond to one of its atoms is too low, by up to about half where that atom is much the lighter.", "search": "The learned potential PET-MAD relaxed 112 starts, which were made by docking it at random sites. It then tried 96 changes to the lowest. Another learned potential relaxed 144 more starts. DFT relaxed 2 of the proposed structures.", "known_errors": ["Against 9 binding energies of H, O and small molecules on Ru, Rh and Ir, derived from measurements, the mean absolute error was 0.33 eV (29% of the mean size) in rev-vdW-DF2, 0.49 (43%) in r²SCAN+rVV10, 0.33 (29%) in optB88-vdW and 0.29 (25%) in RPBE. In rev-vdW-DF2, all of them were too strong. RPBE's error is mostly that of NH₃ and two alkanes, which it binds too weakly or not at all. In rev-vdW-DF2, 7 differences between them of over 0.2 eV (0.61 on average) were 25% off, and 100% had the right sign. So rev-vdW-DF2 missed our pass mark (0.2 eV and 25%, with differences under 50% off and 85% right in sign). Trends between faces are barely tested. No measured case had a halogen, a precursor or a large ligand, or was on Mo or a compound.", "A random 75 early fragments were searched again, about three times as hard and from another seed. In rev-vdW-DF2 that found a state over 0.1 eV lower (3% of a mean formation energy) in 6 of them, by at most 0.8 eV. The larger ones among them had had about 50 to 65 starts on PET-MAD, where later ones have 112."], "formation_energy_eV": {"reaction": "5 CH4(g) → cyclo[CCCHCHCH]* + 8.5 H2(g)", "rev-vdW-DF2": 5.5, "r²SCAN+rVV10": 6.35, "optB88-vdW": 5.41, "RPBE": 6.84, "range": "1.43 eV, 24% of their mean size (0.94 eV without RPBE)", "signs": "agree"}, "in_rev-vdW-DF2": {"bonded": "C to 2 Al (×2); C to 1 Al (×2)", "bonds_to_the_slab_Å": {"C1–Al(s)": [1.98, 2.43], "C2–Al(s)": [1.98, 2.42], "C3–Al(s)": [2.26], "C7–Al(s)": [2.26]}, "own_bonds_Å": {"C1–C2": 1.45, "C2–C3": 1.46, "C3–H4": 1.09, "C3–C5": 1.41, "C5–H6": 1.09, "C1–C7": 1.46, "C5–C7": 1.41, "C7–H8": 1.09}, "bader_charge_e": -2.22, "bader_charges_e": {"C1": -0.76, "C2": -0.76, "C3": -0.36, "H4": 0.02, "C5": -0.05, "H6": 0.03, "C7": -0.36, "H8": 0.02}, "work_function_eV": {"clean": 3.36, "with_it": 3.63}, "largest_move_of_a_slab_atom_Å": 0.15, "wavenumbers_cm-1": "162 167 233 234 256 314 587 604 737 744 835 855 856 1016 1034 1055 1105 1165 1270 1363 1375 3054 3057 3098", "structure_Å": "C1 0.00 0.00 1.48; C2 1.21 -0.81 1.48; C3 2.21 -0.06 2.23; H4 3.17 -0.47 2.59; C5 1.63 1.13 2.71; H6 2.11 1.86 3.36; C7 0.30 1.21 2.23; H8 -0.44 1.94 2.59; Al(s) 0.35 1.96 0.10; Al(s) -1.35 -0.53 0.13; Al(s) 1.24 -2.26 0.13; Al(s) 2.88 0.27 0.10"}, "run_times": ["a search for a fragment's poses with the learned potential PET-MAD (92 atoms): 515 s on 16 vCPUs (AMD EPYC).", "relaxations with a learned potential, and not DFT (92 atoms): 17 s on one shared H100.", "rev-vdW-DF2 relaxation of a slab, 3 runs (84 to 92 atoms): 28 to 137 s each on 16 vCPUs (AMD EPYC).", "rev-vdW-DF2 single point on a slab, with a search for lower electronic states, 3 runs (84 to 92 atoms): 16 to 421 s each on 16 vCPUs (AMD EPYC).", "r²SCAN+rVV10 single point on a slab, with a search for lower electronic states, 2 runs (84 to 92 atoms): 105 to 164 s each on 16 vCPUs (AMD EPYC).", "optB88-vdW single point on a slab, with a search for lower electronic states, 2 runs (84 to 92 atoms): 30 to 65 s each on 16 vCPUs (AMD EPYC).", "RPBE single point on a slab, with a search for lower electronic states, 2 runs (84 to 92 atoms): 25 to 48 s each on 16 vCPUs (AMD EPYC).", "rev-vdW-DF2 force constants of an adsorbate by finite differences in the DFT code, 2 runs (92 atoms): 446 to 505 s each on 16 vCPUs (AMD EPYC)."]}